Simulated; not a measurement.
{"formula": "AcZn2AlSi", "space_group": "Imm2", "property": "optical response and colour of a metal", "method": {"name": "r²SCAN", "program": "dft", "known_error": "In our tests on 21 metals, its reflectance near 633 nm missed the measured one by 4 percentage points in the median, but by 19 to 28 in copper, TiN and AuAl₂, and in an earlier test by 38 in VN."}, "notes": ["The spectrum is that of independent particles, without local fields or spin–orbit coupling. The free electrons' damping isn't calculated, but taken as 0.1 eV. The transitions between bands are smeared by 0.1 eV, and their lifetimes, which would smooth peaks and dips, are left out.", "A reflectance is a flat surface's at normal incidence, and the colour is that of its mirror reflection in daylight. They and ε are means over polarisations. The film is free-standing and has that mean ε, and the sunlight is AM1.5G. The sphere is far smaller than the wavelength, and a value for a range is a mean over photon energy. The dip is the lowest clear local minimum from 390 to 750 nm, and its place is only rough.", "The lowest plasmon is taken as the first energy at which ε₁ rises through zero with an ε₂ under 2, or under 5 if that zero is sharp. The strongest peak of energy loss can lie far higher. Over 8 eV ε₁ often grazes zero, so the plasmon can be many eV wide, and another zero could have counted. Its energy hasn't been tested against measurement."], "structure": {"cell": {"a": 4.366, "b": 4.372, "c": 10.616}, "sites": [["Ac", "2a", 0, 0, 0], ["Zn", "2a", 0, 0, 0.376], ["Zn", "2b", 0, 0.5, 0.25], ["Al", "2b", 0, 0.5, 0.7482], ["Si", "2a", 0, 0, 0.6114]], "relaxed_in": "r²SCAN", "starting_structure": "a calculated one from the Alexandria database"}, "values": {"unscreened_plasma_energy_of_free_electrons_eV": 3.45, "least_unscreened_plasma_energy_over_polarisations_eV": 2.41, "polarisation_of_plasmon_and_onset": "along b", "lowest_plasmon_eV": 13.56, "interband_onset_eV": null, "reflectance_percent": {"450 nm": 60, "550 nm": 54, "633 nm": 53, "650 nm": 53}, "permittivity_at_633_nm": {"ε1": 4.1, "ε2": 23}, "dip_in_reflectance": {"wavelength_nm": 570, "reflectance_percent": 53}, "interband_ε2": {"0.5 eV": 90, "0.75 eV": 35, "1 eV": 38, "1.25 eV": 33, "1.5 eV": 27, "2 eV": 23, "3 eV": 20, "5 eV": 6.3}, "colour_CIELAB": {"L*": 79, "a*": 1, "b*": -5, "C*": 5}, "sunlight_absorbed_by_an_opaque_piece_percent": 40, "daylight_through_a_10_nm_film_percent": 18, "width_of_hyperbolic_range_eV": 0.0, "absorption_of_a_small_sphere_in_water_um2_per_um3": {"400 to 700 nm": 11, "700 to 1350 nm": 4.7}, "mean_interband_ε2_from_800_to_2500_nm": 39}, "ground_state": {"method": "r²SCAN", "program": "dft", "energy_above_hull_meV_per_atom": 4, "magnetic_order": "none"}, "notes_on_the_results": {"notes": ["The free electrons' plasma energy is 3.45 eV (3.8 along a, 4.0 along b and 2.4 along c). The plasmon is given for light polarised along b, where the crystal conducts best. That polarisation's ε₁ first rises through zero at 1.83 eV, but with an ε₂ of 20 that is too damped to count as a plasmon. The lowest zero that is sharp, or has little loss, is the plasmon at 13.56 eV.", "For light polarised along b, the ε₂ of the transitions between bands is already over 1 at 0.3 eV, the lowest energy that is looked at, so no onset is given. A clear window, in which it stays under 1 just above the plasmon, is looked for only where the plasmon lies under 5 eV.", "At 633 nm, depending on the polarisation, it reflects 51% along a, 53% along b and 56% along c, a contrast of 5 points.", "The absorption of a small sphere of it in water has no strong, clear peak between 0.5 and 5 eV, but rises to 67 μm² per μm³ by 5 eV. The sphere's plasmon needs ε₁ near −3.5 and a small ε₂.", "From 0.3 eV, the lowest energy that is looked at, to 1.83 eV, ε₁ is negative for one polarisation and positive for another, and that is the widest of several such stretches. But to count as hyperbolic it has to be larger in size than ε₂ in both, and no such range is 0.05 eV wide. Within that stretch it comes nearest at 0.76 eV, where ε is −21 + 38i along a, −41 + 46i along b and 23 + 25i along c."]}, "run_times": {"this_property": ["r²SCAN single point with independent-particle optics (5 atoms, 576 k-points, 42 empty bands, k·p interpolation between the k-points): 5.8 min on 4 vCPUs (Intel Xeon)."]}}